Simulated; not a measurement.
{"formula": "Ti2Ga", "space_group": "P6_3/mmc", "property": "magnetic order and moments", "units": {"net spin moment": "μB per formula unit", "spin moment of Ti": "μB"}, "notes": ["An atom's calculated moment is the spin within a sphere whose radius is about 0.4 of its shortest bond. That isn't what is measured: in an ionic crystal it leaves out part of the ion's spin, a tenth in one test. So no difference from a measured moment is worked out.", "The measured volume is a single paper's, mostly at room temperature, and other papers' can differ from it by 1 or 2%.", "A ground state's magnetic order is among collinear orders.", "A ground state's net spin moment is of the spins alone.", "A ground state's spin moment of Ti is of the spin within an atomic sphere.", "A hybrid's magnetic order is among a few collinear orders from r²SCAN's search.", "The starting structure is a measured one from the Crystallography Open Database, with 6 atoms in the primitive cell.", "Each ground state has the lowest of a few collinear magnetic orders, which needn't be the real crystal's.", "A method without structure_from relaxed the crystal itself. Its time sums all of its runs on this crystal, with any search of magnetic orders. A method with structure_from starts from that ground state, whose runs its time leaves out, and so does one with relaxed_again_from, which then relaxes the crystal by its own method. Runs on elements and free atoms, which many crystals share, are mostly left out too. Machines differ, so like runs' times can differ severalfold. K-points are counted before symmetry."], "calculated": {"the local density approximation": [{"method": "LDA", "program": "our DFT code", "values": {"magnetic order": "none", "net spin moment": 0.0, "spin moment of Ti": 0.0}, "volume_above_measured_percent": -6.9, "vCPU_hours": 0.1, "longest_run": "Our DFT code, LDA single point (12 atoms, 224 k-points, spin-polarised, light settings): 13 s on 4 vCPUs (AMD EPYC)"}], "GGAs": [{"method": "AM05", "program": "VASP 6.6.1", "values": {"magnetic order": "none", "net spin moment": 0.0, "spin moment of Ti": 0.0}, "volume_above_measured_percent": -3.6}, {"method": "BLYP", "program": "our DFT code", "values": {"magnetic order": "none", "net spin moment": 0.0, "spin moment of Ti": 0.0}, "volume_above_measured_percent": 3.7, "vCPU_hours": 0.23, "longest_run": "Our DFT code, BLYP single point (12 atoms, 224 k-points, spin-polarised, light settings): 30 s on 4 vCPUs (Intel Xeon)"}, {"method": "PBE", "program": "VASP 6.6.1", "values": {"magnetic order": "none", "net spin moment": 0.0, "spin moment of Ti": 0.0}, "volume_above_measured_percent": 0.3}, {"method": "PBE", "program": "our DFT code", "values": {"magnetic order": "none", "net spin moment": 0.0, "spin moment of Ti": 0.0}, "volume_above_measured_percent": 0.3, "vCPU_hours": 0.2, "longest_run": "Our DFT code, PBE single point (12 atoms, 256 k-points, spin-polarised, light settings): 20 s on 4 vCPUs (AMD EPYC)"}, {"method": "PBEsol", "program": "our DFT code", "values": {"magnetic order": "none", "net spin moment": 0.0, "spin moment of Ti": 0.0}, "volume_above_measured_percent": -3.6, "vCPU_hours": 0.25, "longest_run": "Our DFT code, PBEsol single point (12 atoms, 224 k-points, spin-polarised, light settings): 39 s on 4 vCPUs (Intel Xeon)"}, {"method": "PBEsol", "program": "VASP 6.6.1", "values": {"magnetic order": "none", "net spin moment": 0.0, "spin moment of Ti": 0.0}, "volume_above_measured_percent": -3.6}, {"method": "revPBE", "program": "our DFT code", "values": {"magnetic order": "none", "net spin moment": 0.0, "spin moment of Ti": 0.0}, "volume_above_measured_percent": 2.4, "vCPU_hours": 0.28, "longest_run": "Our DFT code, revPBE single point (12 atoms, 256 k-points, spin-polarised, light settings): 58 s on 4 vCPUs (AMD EPYC)"}, {"method": "RPBE", "program": "our DFT code", "values": {"magnetic order": "none", "net spin moment": 0.0, "spin moment of Ti": 0.0}, "volume_above_measured_percent": 3.2, "vCPU_hours": 0.22, "longest_run": "Our DFT code, RPBE single point (12 atoms, 256 k-points, spin-polarised, light settings): 25 s on 4 vCPUs (AMD EPYC)"}], "GGAs with dispersion forces": [{"method": "BEEF-vdW", "program": "VASP 6.6.1", "values": {"magnetic order": "none", "net spin moment": 0.0, "spin moment of Ti": 0.0}, "volume_above_measured_percent": 0.5}, {"method": "optB86b-vdW", "program": "VASP 6.6.1", "values": {"magnetic order": "none", "net spin moment": 0.0, "spin moment of Ti": 0.0}, "volume_above_measured_percent": -2.1}, {"method": "optB88-vdW", "program": "VASP 6.6.1", "values": {"magnetic order": "none", "net spin moment": 0.0, "spin moment of Ti": 0.0}, "volume_above_measured_percent": -0.9}, {"method": "PBE+D3", "program": "our DFT code", "values": {"magnetic order": "none", "net spin moment": 0.0, "spin moment of Ti": 0.0}, "volume_above_measured_percent": -4.2, "vCPU_hours": 0.33, "longest_run": "Our DFT code, PBE+D3 single point (12 atoms, 256 k-points, spin-polarised, light settings): 63 s on 4 vCPUs (AMD EPYC)"}, {"method": "rev-vdW-DF2", "program": "VASP 6.6.1", "values": {"magnetic order": "none", "net spin moment": 0.0, "spin moment of Ti": 0.0}, "volume_above_measured_percent": -1.8}, {"method": "revPBE+D3", "program": "our DFT code", "values": {"magnetic order": "none", "net spin moment": 0.0, "spin moment of Ti": 0.0}, "volume_above_measured_percent": -6.3, "vCPU_hours": 0.2, "longest_run": "Our DFT code, revPBE+D3 single point with band energies (6 atoms, 648 k-points, bands at 209 k-points): 22 s on 4 vCPUs (AMD EPYC)"}, {"method": "rVV10", "program": "VASP 6.6.1", "values": {"magnetic order": "none", "net spin moment": 0.0, "spin moment of Ti": 0.0}, "volume_above_measured_percent": 0.8}, {"method": "vdW-DF-cx", "program": "VASP 6.6.1", "values": {"magnetic order": "none", "net spin moment": 0.0, "spin moment of Ti": 0.0}, "volume_above_measured_percent": -3.1}, {"method": "vdW-DF2", "program": "VASP 6.6.1", "values": {"magnetic order": "none", "net spin moment": 0.0, "spin moment of Ti": 0.0}, "volume_above_measured_percent": 5.3}, {"method": "vdW-DF3-opt2", "program": "VASP 6.6.1", "values": {"magnetic order": "none", "net spin moment": 0.0, "spin moment of Ti": 0.0}, "volume_above_measured_percent": -2.3}], "meta-GGAs": [{"method": "LAK", "program": "VASP 6.6.1", "values": {"magnetic order": "ferromagnetic", "net spin moment": 0.73, "spin moment of Ti": 1.25}, "volume_above_measured_percent": 4.3}, {"method": "MS2", "program": "VASP 6.6.1", "values": {"magnetic order": "none", "net spin moment": 0.0, "spin moment of Ti": 0.0}, "volume_above_measured_percent": -1.9}, {"method": "OFR2", "program": "VASP 6.6.1", "values": {"magnetic order": "none", "net spin moment": 0.0, "spin moment of Ti": 0.0}, "volume_above_measured_percent": -2.7}, {"method": "revTPSS", "program": "VASP 6.6.1", "values": {"magnetic order": "none", "net spin moment": 0.0, "spin moment of Ti": 0.0}, "volume_above_measured_percent": -2.9}, {"method": "r²SCAN", "program": "our DFT code", "values": {"magnetic order": "ferromagnetic", "net spin moment": 0.74, "spin moment of Ti": 1.05}, "volume_above_measured_percent": -0.2, "vCPU_hours": 2.0, "longest_run": "Our DFT code, r²SCAN single point (24 atoms, 252 k-points, spin-polarised): 66 s on 16 vCPUs (Intel Xeon)"}, {"method": "r²SCAN", "program": "VASP 6.6.1", "values": {"magnetic order": "ferromagnetic", "net spin moment": 0.74, "spin moment of Ti": 1.08}, "volume_above_measured_percent": -0.1}, {"method": "r²SCAN", "program": "ABINIT 10.8.3", "values": {"magnetic order": "ferromagnetic", "net spin moment": 0.74, "spin moment of Ti": 1.08}, "volume_above_measured_percent": 0.4}, {"method": "r²SCAN+D3", "program": "our DFT code", "values": {"magnetic order": "ferromagnetic", "net spin moment": 0.73, "spin moment of Ti": 0.99}, "volume_above_measured_percent": -2.4, "vCPU_hours": 2.0, "longest_run": "Our DFT code, r²SCAN+D3 relaxation (12 atoms, 648 k-points, spin-polarised, 4 steps): 1.9 min on 16 vCPUs (AMD EPYC)"}, {"method": "r²SCAN+D4", "program": "our DFT code", "values": {"magnetic order": "ferromagnetic", "net spin moment": 0.74, "spin moment of Ti": 1.03}, "volume_above_measured_percent": -1.0, "vCPU_hours": 2.3, "longest_run": "Our DFT code, r²SCAN+D4 single point (12 atoms, 648 k-points, spin-polarised): 78 s on 16 vCPUs (Intel Xeon)"}, {"method": "r²SCAN+rVV10", "program": "our DFT code", "values": {"magnetic order": "ferromagnetic", "net spin moment": 0.73, "spin moment of Ti": 1.02}, "volume_above_measured_percent": -1.1, "vCPU_hours": 3.2, "longest_run": "Our DFT code, r²SCAN+rVV10 single point (24 atoms, 288 k-points, spin-polarised): 2.5 min on 16 vCPUs (Intel Xeon)"}, {"method": "SCAN", "program": "VASP 6.6.1", "qualified_as": {"net spin moment": "in its own antiferromagnetic order"}, "values": {"magnetic order": "antiferromagnetic", "net spin moment": 0.0, "spin moment of Ti": 0.64}, "volume_above_measured_percent": -1.2}], "hybrid functionals": [{"method": "B3LYP", "program": "our DFT code", "qualified_as": {"magnetic order": "undecided"}, "notes": ["In a magnetic alloy or element, B3LYP has several states of the d orbitals, and one of lower symmetry may lie below this one. In our tests in HSE06 one did in four of eight such metals, by 0.04 to 0.21 eV per atom. Opposed spins can themselves lower the symmetry and reach such a state, so the difference between the two orders may be off by as much."], "values": {"magnetic order": "ferromagnetic", "net spin moment": 0.96, "spin moment of Ti": 1.31}, "volume_above_measured_percent": 2.6, "vCPU_hours": 36, "longest_run": "Our DFT code, B3LYP relaxation (12 atoms, 72 k-points, spin-polarised, 5 steps): 36 min on 16 vCPUs (AMD EPYC)"}, {"method": "HSE06", "program": "our DFT code", "qualified_as": {"magnetic order": "its energy against the other sort of order wasn't established"}, "values": {"magnetic order": "ferrimagnetic", "net spin moment": 0.8, "spin moment of Ti": 1.36}, "volume_above_measured_percent": 0.4, "vCPU_hours": 28, "longest_run": "Our DFT code, HSE06 relaxation (12 atoms, 72 k-points, spin-polarised, 4 steps): 49 min on 16 vCPUs (AMD EPYC)", "notes_on_the_results": {"notes": ["Its relaxed structure has space group P-3m1."]}}, {"method": "HSE06+D3", "program": "our DFT code", "qualified_as": {"magnetic order": "undecided"}, "notes": ["In a magnetic alloy or element, HSE06+D3 has several states of the d orbitals, and one of lower symmetry may lie below this one. In our tests in HSE06 one did in four of eight such metals, by 0.04 to 0.21 eV per atom. Opposed spins can themselves lower the symmetry and reach such a state, so the difference between the two orders may be off by as much."], "values": {"magnetic order": "ferromagnetic", "net spin moment": 0.81, "spin moment of Ti": 1.28}, "volume_above_measured_percent": -5.6, "vCPU_hours": 20, "longest_run": "Our DFT code, HSE06+D3 relaxation (12 atoms, 72 k-points, spin-polarised, 5 steps): 23 min on 16 vCPUs (AMD EPYC)"}, {"method": "HSEsol", "program": "our DFT code", "qualified_as": {"magnetic order": "undecided"}, "notes": ["In a magnetic alloy or element, HSEsol has several states of the d orbitals, and one of lower symmetry may lie below this one. In our tests in HSE06 one did in four of eight such metals, by 0.04 to 0.21 eV per atom. Opposed spins can themselves lower the symmetry and reach such a state, so the difference between the two orders may be off by as much."], "values": {"magnetic order": "ferromagnetic", "net spin moment": 0.83, "spin moment of Ti": 1.26}, "volume_above_measured_percent": -2.7, "vCPU_hours": 20, "longest_run": "Our DFT code, HSEsol relaxation (12 atoms, 72 k-points, spin-polarised, 5 steps): 32 min on 16 vCPUs (AMD EPYC)"}, {"method": "PBE0", "program": "our DFT code", "qualified_as": {"magnetic order": "its energy against the other sort of order wasn't established"}, "values": {"magnetic order": "ferrimagnetic", "net spin moment": 0.92, "spin moment of Ti": 1.36}, "volume_above_measured_percent": 0.2, "vCPU_hours": 50, "longest_run": "Our DFT code, PBE0 relaxation (12 atoms, 72 k-points, spin-polarised, 4 steps): 94 min on 16 vCPUs (Intel Xeon)"}, {"method": "r²SCAN0", "program": "our DFT code", "qualified_as": {"magnetic order": "its energy against the other sort of order wasn't established"}, "values": {"magnetic order": "ferrimagnetic", "net spin moment": 0.84, "spin moment of Ti": 1.49}, "volume_above_measured_percent": 0.5, "vCPU_hours": 18, "longest_run": "Our DFT code, r²SCAN0 single point (12 atoms, 72 k-points, spin-polarised): 27 min on 16 vCPUs (AMD EPYC)", "notes_on_the_results": {"notes": ["Its relaxed structure has space group P-3m1."]}}, {"method": "r²SCANh", "program": "our DFT code", "qualified_as": {"magnetic order": "its energy against the other sort of order wasn't established"}, "values": {"magnetic order": "ferrimagnetic", "net spin moment": 0.8, "spin moment of Ti": 1.36}, "volume_above_measured_percent": 0.2, "vCPU_hours": 16, "longest_run": "Our DFT code, r²SCANh single point (12 atoms, 72 k-points, spin-polarised): 15 min on 16 vCPUs (AMD EPYC)", "notes_on_the_results": {"notes": ["Its relaxed structure has space group P-3m1."]}}]}, "without_a_value": [{"methods": ["HSE06 in VASP"], "why": "It gave no result. The electrons did not reach self-consistency."}, {"methods": ["r²SCAN-L in VASP"], "why": "It gave no result. The electrons settled in another state when the bands were calculated."}]}